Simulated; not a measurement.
{"series": "A metal's adatom takes a ligand from the terrace and desorbs (the metal and its face: Nb on Nb(110); the atoms of that element that it already has: 0; its other ligands, which are O atoms: 1; the atoms of that element on the cell's terrace: 4)", "what_changes": "the element that it takes", "about": "These values are gathered from the members' own records, and the series may have further members that aren't given here. A pair of members is compared in the methods that have both. The methods disagree on it if two put it in opposite orders, each by more than any stated margin, and it's otherwise too close to tell if one is within that margin. Signs are counted likewise. A percentage is null where the mean size is within the margin. Agreement between methods doesn't show that they're right.", "quantities": [{"quantity": "the barrier to the ligand's uptake, from the lowest earlier minimum, in eV", "methods_and_checks": ["Plane-wave PAW DFT on slabs in the DFT code, with no zero-point terms. A learned potential proposed the structures, r²SCAN+rVV10 converged them, and any other method is a single point on those. This sort of step hasn't been checked against measurements. In a related check of 14 measured bonds of H, O, Cl and I atoms to metals, r²SCAN+rVV10 overbound by a mean 12% (28% in the four with a halogen), where RPBE erred by 5%. RPBE has no dispersion term, so can put a state that dispersion binds, as it does a large adsorbed molecule, far too high. The methods' agreement is therefore also counted without it. Each member's path starts from just one arrangement. So a difference of several tenths of an eV, or as much as a barrier itself, may only reflect the side from which the ligand comes, or a missed path."], "members": [{"member": "F", "note": "Its own record lists a doubt. It counts from a form of the surface 0.29 eV below the prepared one.", "r²SCAN+rVV10": 0.47, "rev-vdW-DF2": 0.37, "RPBE": 0.31}, {"member": "Cl", "note": "Its own record lists a doubt. The barrier's saddle is that of the approach across the terrace, with the new bond's atoms still 4.4 Å apart. The new bond forms over another saddle than the barrier's, which r²SCAN+rVV10 puts at +0.41 eV from the surface before the step.", "r²SCAN+rVV10": 0.44, "rev-vdW-DF2": 0.39, "RPBE": 0.34}], "agreement": {"margin": 0.03, "all methods but RPBE": {"on_each_member's_sign": {"agree": 2, "disagree": 0}, "on_each_pair's_order": {"agree": 0, "disagree": 0, "too_close_to_tell": 1}}, "all methods": {"on_each_member's_sign": {"agree": 2, "disagree": 0}, "on_each_pair's_order": {"agree": 0, "disagree": 0, "too_close_to_tell": 1}}, "rev-vdW-DF2 against r²SCAN+rVV10": {"on_each_member's_sign": {"agree": 2, "disagree": 0}, "on_each_pair's_order": {"agree": 0, "disagree": 0, "too_close_to_tell": 1}, "mean_difference": -0.075, "mean_absolute_difference_as_percent_of_the_mean_size": 16.5, "mean_absolute_difference_in_changes_between_members_as_percent_of_their_mean_size": null}, "RPBE against r²SCAN+rVV10": {"on_each_member's_sign": {"agree": 2, "disagree": 0}, "on_each_pair's_order": {"agree": 0, "disagree": 0, "too_close_to_tell": 1}, "mean_difference": -0.13, "mean_absolute_difference_as_percent_of_the_mean_size": 28.6, "mean_absolute_difference_in_changes_between_members_as_percent_of_their_mean_size": null}}}, {"quantity": "the reaction energy of the ligand's uptake, to the lowest adsorbed product found, in eV", "methods_and_checks": ["Plane-wave PAW DFT on slabs in the DFT code, with no zero-point terms. A learned potential proposed the structures, r²SCAN+rVV10 converged them, and any other method is a single point on those. This sort of step hasn't been checked against measurements. In a related check of 14 measured bonds of H, O, Cl and I atoms to metals, r²SCAN+rVV10 overbound by a mean 12% (28% in the four with a halogen), where RPBE erred by 5%. RPBE has no dispersion term, so can put a state that dispersion binds, as it does a large adsorbed molecule, far too high. The methods' agreement is therefore also counted without it."], "members": [{"member": "F", "note": "Its own record lists a doubt. It counts from a form of the surface 0.29 eV below the prepared one.", "r²SCAN+rVV10": 0.03, "rev-vdW-DF2": -0.08, "RPBE": -0.15}, {"member": "Cl", "note": "Its own record lists a doubt.", "r²SCAN+rVV10": -0.11, "rev-vdW-DF2": -0.15, "RPBE": -0.12}], "agreement": {"margin": 0.03, "all methods but RPBE": {"on_each_member's_sign": {"agree": 1, "disagree": 0, "too_close_to_tell": 1}, "on_each_pair's_order": {"agree": 1, "disagree": 0}}, "all methods": {"on_each_member's_sign": {"agree": 1, "disagree": 0, "too_close_to_tell": 1}, "on_each_pair's_order": {"agree": 0, "disagree": 0, "too_close_to_tell": 1}}, "rev-vdW-DF2 against r²SCAN+rVV10": {"on_each_member's_sign": {"agree": 1, "disagree": 0, "too_close_to_tell": 1}, "on_each_pair's_order": {"agree": 1, "disagree": 0}, "mean_difference": -0.075, "mean_absolute_difference_as_percent_of_the_mean_size": 107.1, "mean_absolute_difference_in_changes_between_members_as_percent_of_their_mean_size": 50.0}, "RPBE against r²SCAN+rVV10": {"on_each_member's_sign": {"agree": 1, "disagree": 0, "too_close_to_tell": 1}, "on_each_pair's_order": {"agree": 0, "disagree": 0, "too_close_to_tell": 1}, "mean_difference": -0.095, "mean_absolute_difference_as_percent_of_the_mean_size": 135.7, "mean_absolute_difference_in_changes_between_members_as_percent_of_their_mean_size": 121.4}}}, {"quantity": "the desorption energy of the lowest adsorbed product found, in eV", "methods_and_checks": ["Plane-wave PAW DFT on slabs in the DFT code, with no zero-point terms. A learned potential proposed the structures, r²SCAN+rVV10 converged them, and any other method is a single point on those. This sort of step hasn't been checked against measurements. In a related check of 14 measured bonds of H, O, Cl and I atoms to metals, r²SCAN+rVV10 overbound by a mean 12% (28% in the four with a halogen), where RPBE erred by 5%. RPBE has no dispersion term, so can put a state that dispersion binds, as it does a large adsorbed molecule, far too high. The methods' agreement is therefore also counted without it."], "members": [{"member": "F", "note": "Its own record lists a doubt.", "r²SCAN+rVV10": 5.53, "rev-vdW-DF2": 5.23, "RPBE": 3.91}, {"member": "Cl", "note": "Its own record lists a doubt.", "r²SCAN+rVV10": 5.91, "rev-vdW-DF2": 5.64, "RPBE": 4.06}], "agreement": {"margin": 0.03, "all methods but RPBE": {"on_each_member's_sign": {"agree": 2, "disagree": 0}, "on_each_pair's_order": {"agree": 1, "disagree": 0}}, "all methods": {"on_each_member's_sign": {"agree": 2, "disagree": 0}, "on_each_pair's_order": {"agree": 1, "disagree": 0}}, "rev-vdW-DF2 against r²SCAN+rVV10": {"on_each_member's_sign": {"agree": 2, "disagree": 0}, "on_each_pair's_order": {"agree": 1, "disagree": 0}, "mean_difference": -0.285, "mean_absolute_difference_as_percent_of_the_mean_size": 5.0, "mean_absolute_difference_in_changes_between_members_as_percent_of_their_mean_size": 7.9}, "RPBE against r²SCAN+rVV10": {"on_each_member's_sign": {"agree": 2, "disagree": 0}, "on_each_pair's_order": {"agree": 1, "disagree": 0}, "mean_difference": -1.74, "mean_absolute_difference_as_percent_of_the_mean_size": 30.3, "mean_absolute_difference_in_changes_between_members_as_percent_of_their_mean_size": 60.5}}}, {"quantity": "the reaction energy, to the product in the gas, in eV", "methods_and_checks": ["Plane-wave PAW DFT on slabs in the DFT code, with no zero-point terms. A learned potential proposed the structures, r²SCAN+rVV10 converged them, and any other method is a single point on those. This sort of step hasn't been checked against measurements. In a related check of 14 measured bonds of H, O, Cl and I atoms to metals, r²SCAN+rVV10 overbound by a mean 12% (28% in the four with a halogen), where RPBE erred by 5%. RPBE has no dispersion term, so can put a state that dispersion binds, as it does a large adsorbed molecule, far too high. The methods' agreement is therefore also counted without it."], "members": [{"member": "F", "note": "Its own record lists a doubt. It counts from a form of the surface 0.29 eV below the prepared one.", "r²SCAN+rVV10": 5.56, "rev-vdW-DF2": 5.15, "RPBE": 3.76}, {"member": "Cl", "note": "Its own record lists a doubt.", "r²SCAN+rVV10": 5.81, "rev-vdW-DF2": 5.49, "RPBE": 3.94}], "agreement": {"margin": 0.03, "all methods but RPBE": {"on_each_member's_sign": {"agree": 2, "disagree": 0}, "on_each_pair's_order": {"agree": 1, "disagree": 0}}, "all methods": {"on_each_member's_sign": {"agree": 2, "disagree": 0}, "on_each_pair's_order": {"agree": 1, "disagree": 0}}, "rev-vdW-DF2 against r²SCAN+rVV10": {"on_each_member's_sign": {"agree": 2, "disagree": 0}, "on_each_pair's_order": {"agree": 1, "disagree": 0}, "mean_difference": -0.365, "mean_absolute_difference_as_percent_of_the_mean_size": 6.4, "mean_absolute_difference_in_changes_between_members_as_percent_of_their_mean_size": 36.0}, "RPBE against r²SCAN+rVV10": {"on_each_member's_sign": {"agree": 2, "disagree": 0}, "on_each_pair's_order": {"agree": 1, "disagree": 0}, "mean_difference": -1.83, "mean_absolute_difference_as_percent_of_the_mean_size": 32.3, "mean_absolute_difference_in_changes_between_members_as_percent_of_their_mean_size": 28.0}}}]}